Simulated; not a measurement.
{"formula": "RuAsTe", "space_group": "P2_1/c", "property": "lattice thermal conductivity", "of": {"temperature_K": 600}, "method": {"name": "the phonons' Boltzmann equation with three-phonon, four-phonon and isotope scattering, and wave-like tunnelling between branches, on forces from r²SCAN", "program": "The DFT code, phono3py 4.13 and FourPhonon 1.3, with our own scripts for the force constants", "known_error": "In our test of r²SCAN near 300 K on 44 crystals that are bonded in three dimensions, it lay typically 13% above single crystals' measured values and 50% above polycrystals', and one in ten was off by a factor of 2."}, "notes": ["The crystal is taken as perfectly ordered, and any mixing of its elements on one kind of site, as in a solid solution, would usually lower the conductivity, and greatly if their masses differ widely.", "The conductivity is a mean over directions, for the perfect lattice as it is at 0 K, whether or not that survives to this temperature.", "The force constants were fitted to the forces in 118 randomly displaced supercells, with Born charges found by perturbation theory with r²SCAN.", "The strongest bonds set the cubic forces' share, which says little of a loosely held atom.", "The carriers' medians are weighted by the heat that each mode carries, and that of the free path needn't be the product of the other two. These medians follow whichever modes still carry the heat, so more scattering can raise them.", "Branches are counted from the lowest at each wavevector.", "The phonons' mesh has 729 wavevectors, and a listed mode's share of the heat is that of all its equivalent wavevectors together. The modes nearest Γ also stand for the longer waves that the mesh misses, so their shares, and those of the lowest frequencies, depend on the mesh.", "Tunnelling between branches is in the conductivity, and is left out of the shares of the heat and of the medians.", "The grains' walls are taken to scatter every phonon. The values by axis within one grain have the bulk crystal's tunnelling.", "Wavevectors q are in the reciprocal axes of the conventional cell.", "The values leave out spin–orbit coupling."], "caution": "The crystal's structure or ground state is in some doubt; see the notes after the results.", "values": {"conductivity_W_per_m_K": 11, "conductivity_by_axis_W_per_m_K": {"a": 10, "b": 11, "c": 12}, "principal_conductivities_W_per_m_K": [9.9, 11, 12], "isotopically_pure_conductivity_W_per_m_K": 11, "conductivity_in_100_nm_grains_W_per_m_K": 7.1, "conductivity_by_axis_within_one_100_nm_grain_W_per_m_K": {"a": 6.8, "b": 7.5, "c": 7.5}, "frequency_below_which_heat_is_carried_in_100_nm_grains_cm-1": {"50%": 94, "90%": 175}, "percent_of_heat_by_the_lowest_three_branches_in_100_nm_grains": 57, "lattice_thermal_diffusivity_mm2_per_s": 5.4, "isochoric_heat_capacity_MJ_per_m3_K": 2.04, "heat_carriers": {"median_free_path_nm": 39, "median_speed_km_per_s": 2.8, "median_lifetime_ps": 14, "percent_of_heat_capacity_that_carries_half_the_heat": 2.6}, "frequency_below_which_heat_is_carried_cm-1": {"50%": 80, "90%": 163}, "percent_of_heat_by_frequency_cm-1": {"0 to 20": 6, "20 to 40": 14, "40 to 60": 15, "60 to 80": 15, "80 to 100": 17, "100 to 120": 10, "120 to 140": 7, "140 to 160": 4, "160 to 180": 5, "180 to 200": 3, "over 200": 3}, "percent_of_heat_by_branch": {"1": 28, "2": 19, "3": 20, "4": 4, "5": 4, "6": 3, "7 to 36": 20}, "modes_that_carry_the_most_heat": [{"branch": 3, "at": "q = (1/9, 0, −1/9)", "equivalent_wavevectors": 2, "frequency_cm-1": 37, "speed_km_per_s": 5.2, "lifetime_ps": 61, "percent_of_heat": 1.4}, {"branch": 1, "at": "q = (0, 1/9, 0)", "equivalent_wavevectors": 2, "frequency_cm-1": 17, "speed_km_per_s": 2.9, "lifetime_ps": 210, "percent_of_heat": 1.4}, {"branch": 1, "at": "q = (0, 0, 1/9)", "equivalent_wavevectors": 2, "frequency_cm-1": 19, "speed_km_per_s": 3.1, "lifetime_ps": 170, "percent_of_heat": 1.4}, {"branch": 1, "at": "q = (1/9, 0, 0)", "equivalent_wavevectors": 2, "frequency_cm-1": 18, "speed_km_per_s": 2.9, "lifetime_ps": 190, "percent_of_heat": 1.3}, {"branch": 3, "at": "q = (0, 0, 1/9)", "equivalent_wavevectors": 2, "frequency_cm-1": 35, "speed_km_per_s": 5.5, "lifetime_ps": 50, "percent_of_heat": 1.2}, {"branch": 3, "at": "q = (1/9, 0, 0)", "equivalent_wavevectors": 2, "frequency_cm-1": 34, "speed_km_per_s": 5.3, "lifetime_ps": 45, "percent_of_heat": 1.0}, {"branch": 3, "at": "q = (0, 1/9, 1/9)", "equivalent_wavevectors": 4, "frequency_cm-1": 47, "speed_km_per_s": 5.5, "lifetime_ps": 24, "percent_of_heat": 1.0}, {"branch": 3, "at": "q = (1/9, 1/9, 0)", "equivalent_wavevectors": 4, "frequency_cm-1": 46, "speed_km_per_s": 5.3, "lifetime_ps": 24, "percent_of_heat": 1.0}], "heat_capacity_weighted_anharmonic_linewidth_percent_of_frequency": 0.48, "cubic_forces_at_classical_thermal_displacements_percent_of_harmonic": 16, "four_phonon_percent_of_heat_carrying_phonons_scattering": 6, "tunnelling_percent_of_conductivity": 1}, "structure": {"cell": {"a": 6.396, "b": 6.327, "c": 6.439, "beta": 113.39}, "sites": [["Ru", "4e", 0.215, 0.009, 0.2056], ["As", "4e", 0.1462, 0.1436, 0.8309], ["Te", "4e", 0.344, 0.6247, 0.134]], "relaxed_in": "r²SCAN", "starting_structure": "a calculated one from the Materials Project"}, "ground_state": {"method": "r²SCAN", "program": "dft", "energy_above_hull_meV_per_atom": 0, "magnetic_order": "none"}, "notes_on_the_results": {"notes": ["The direction of the lowest principal value lies 13° from the normal to b and c.", "The conductivity would be 9% higher without four-phonon scattering, and 2% lower in the relaxation-time approximation.", "Our own correction for the longest sound waves, which phono3py's mesh samples poorly, gives 9% of the conductivity.", "By the fitted force constants, the lowest optical mode at Γ is 100 cm⁻¹, with 60% of its kinetic energy on Te, 28% on As and 12% on Ru; and the lowest mode of the waves that double the cell, at q = (1/2, 0, 0), is 66 cm⁻¹, moving the atoms mostly along c, with 40% of its kinetic energy on Te, 30% on As and 30% on Ru.", "A separate calculation of its harmonic spectrum, by frozen waves, found no imaginary mode at its own wavevectors.", "The remaining notes are on the crystal's structure and ground state.", "Without spin–orbit coupling, a narrow gap in r²SCAN of a compound of Sb, Te, Hg or Tl can be too wide as well as too narrow."]}, "run_times": {"this_property": ["Drawing of randomly displaced supercells: 2 s on 4 vCPUs (Intel Xeon).", "r²SCAN single point, 104 runs: from 12 s (48 atoms, 6 k-points) to 51 s (60 atoms, 16 k-points) on 16 vCPUs (AMD EPYC), summing to 38 min.", "r²SCAN single point, 18 runs (36 atoms): from 28 s (2×2×2 k-mesh) to 43 s (9 k-points) on 4 vCPUs (AMD EPYC), summing to 11 min.", "r²SCAN DFPT permittivity and Born charges with their ground state (12 atoms, 96 k-points, further k-points of its own for the field's response): 57 s on 16 vCPUs (AMD EPYC).", "phono3py and FourPhonon, phonon Boltzmann transport with three-phonon scattering and randomly sampled four-phonon processes, after a fit of force constants to given forces (12 atoms, 729 three-phonon q-points): 6.2 min on 16 vCPUs (Intel Xeon).", "Together these used 13 vCPU-hours."]}}